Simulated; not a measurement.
{"formula": "ZrTaSe4", "space_group": "C2/m", "property": "plasma frequency and Fermi velocity", "method": {"name": "r²SCAN+rVV10", "program": "The DFT code and BoltzTraP2 26.3.1", "known_error": "In our tests on 28 metals, its plasma frequencies missed the measured ones by 13% in the median and were mostly too high, most of all in the magnets Fe and FeSn, at 1.7 and 2.6 times the measured."}, "notes": ["BoltzTraP2 interpolated the bands from 414 irreducible k-points. The sums over the Fermi surface are at 300 K, without spin–orbit coupling. The plasma frequency is Drude's, unscreened. All electrons are taken to have one mean free path λ, which isn't calculated. Correlations that make electrons heavier are left out."], "structure": {"cell": {"a": 14.01, "b": 3.617, "c": 6.3, "beta": 117.11}, "sites": [["Zr", "2a", 0, 0, 0], ["Ta", "2d", 0, 0.5, 0.5], ["Se", "4i", 0.1282, 0, 0.4715], ["Se", "4i", 0.3702, 0, 0.046]], "relaxed_in": "r²SCAN+rVV10", "starting_structure": "a calculated one from the Alexandria database"}, "values": {"plasma_frequency_eV": 3.43, "rms_fermi_velocity_1e5_m_per_s": 5.51, "resistivity_times_mean_free_path_1e-16_ohm_m2": 23.6, "lowest_plasma_frequency_eV": 1.16, "highest_plasma_frequency_eV": 4.38, "resistivity_times_mean_free_path_along_best_axis_1e-16_ohm_m2": 15.2, "resistivity_times_mean_free_path_along_worst_axis_1e-16_ohm_m2": 198}, "ground_state": {"method": "r²SCAN+rVV10", "program": "dft", "energy_above_hull_meV_per_atom": 39, "magnetic_order": "none"}, "notes_on_the_results": {"notes": ["The plasma frequency is 4.38 eV along b, 3.85 along c and 1.16 normal to the bc plane, with a root mean square of 3.43. On their own k-mesh, these sums have 0.35 states per eV and atom at the Fermi level.", "The resistivity times λ is 15.2 × 10⁻¹⁶ Ω m² along b, 17.8 along c and 198 normal to the bc plane, with a harmonic mean of 23.6."]}, "run_times": {"this_property": ["r²SCAN+rVV10 single point with band energies, 3 runs (6 atoms, 384 k-points): from 12 s (bands at 146 k-points) to 13 s (bands at 320 k-points) on 16 vCPUs (AMD EPYC), summing to 38 s.", "BoltzTraP2, band interpolation and Boltzmann transport, 2 runs (6 atoms, 3 bands): 4 s (146 irreducible k-points) and 6 s (414 irreducible k-points) on 4 vCPUs (AMD EPYC).", "Together these used 11 vCPU-minutes."]}}